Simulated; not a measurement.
{"formula": "Ag8GeS6", "space_group": "Pna2_1", "property": "point defect", "of": {"defect": "F on S's site", "site": ["S", "4a", 0.2402, 0.7286, 0.1125]}, "method": {"name": "r²SCAN supercell at one k-point, searched from several starting structures in PBEsol, corrected for its size, and set against HSE06's band edges", "program": "VASP 6.6.1, with our DFT code for the band edges and the permittivity, and pydefect 0.10.1 for the correction"}, "notes": ["Charges from +1 to −1 were calculated, in a supercell of 120 atoms whose images lie 13.0 Å apart. There, at one mean-value k-point, away from Γ, VASP relaxed 13 defect structures with PBEsol, and then, with r²SCAN, the best at each charge that the defect held. A relaxation stops, often at its first step in the second functional, once it is predicted to gain under 4 meV more in the first or 8 meV in the second, and that gain is counted. One that runs out of steps may have up to 50 meV left. The size correction (after Kumagai and Oba) uses a static permittivity taken as 13.6 to 17.6 by axis. In our DFT code's perturbation theory with r²SCAN a polar vibration is too near zero in frequency to fix the permittivity, and that vibration is taken as real and very soft. Of three sites it is on the one that is lowest at a charge of +1, by 0.07 and 0.79 eV in PBEsol. Its other charges were started only there, and on another site its levels may differ. Of the six sites that S has, only three were calculated.", "Only the nearest neighbours are listed, so longer bonds may be left out.", "The remaining notes are on the crystal's structure and ground state.", "r²SCAN puts Cu's and Ag's filled d levels too high, so such a compound's gap is typically 0.6 to 1.1 eV too narrow, and can close."], "structure": {"cell": {"a": 15.187, "b": 7.489, "c": 10.618}, "sites": [["Ag", "4a", 0.0137, 0.0175, 0], ["Ag", "4a", 0.059, 0.2337, 0.2236], ["Ag", "4a", 0.0683, 0.5725, 0.9048], ["Ag", "4a", 0.0911, 0.6064, 0.5825], ["Ag", "4a", 0.1324, 0.2698, 0.7582], ["Ag", "4a", 0.2234, 0.0057, 0.9714], ["Ag", "4a", 0.2305, 0.8765, 0.5755], ["Ag", "4a", 0.2407, 0.6353, 0.7945], ["Ge", "4a", 0.1234, 0.7317, 0.2372], ["S", "4a", 0.004, 0.7274, 0.1164], ["S", "4a", 0.1139, 0.8259, 0.7549], ["S", "4a", 0.1204, 0.2709, -0.0056], ["S", "4a", 0.1217, 0.4942, 0.3631], ["S", "4a", 0.1276, 0.9727, 0.3612], ["S", "4a", 0.2402, 0.7286, 0.1125]], "relaxed_in": "r²SCAN", "starting_structure": "a measured one from the Crystallography Open Database"}, "values": {"host_band_gap_eV": 1.53, "stable_charges": [1, 0], "transition_levels": [{"charges": "+1/0", "above_valence_band_eV": 1.52, "below_conduction_band_eV": 0.01, "kind": "shallow donor"}], "formation_energy_with_fermi_level_at_valence_band_top_eV": {"+1": -0.37, "0": 1.16, "-1": 2.87}, "formation_energy_with_fermi_level_in_mid_gap_eV": 0.4, "growth_for_these_energies": {"favours_the_defect": "most", "chemical_potentials_from_elements_at_0_K_eV": {"F": -2.93, "S": -0.38}, "in_equilibrium_with": ["elemental Ag", "solid Ag₂S from the Materials Project", "solid AgGeF₅ from Alexandria"]}}, "ground_state": {"method": "r²SCAN", "program": "our DFT code", "energy_above_hull_meV_per_atom": 0, "magnetic_order": "none"}, "notes_on_the_results": {"notes": ["Aligned by the mean electrostatic potential, HSE06's valence-band top lies 0.49 eV below r²SCAN's, and its conduction-band bottom 0.10 eV above r²SCAN's, whose gap is 0.94 eV with the supercell's settings. Unless it is said below, a deep level stays put while those edges move, so its depth changes by that edge's shift.", "The level (+1/0) is shallow: no deeper state of its electron was found by a search that began in PBEsol, and a hydrogen-like model with a calculated band mass of 0.22 free-electron masses binds it by roughly 0.012 eV. No negative state was found to be stable in the gap (though the crossing (+1/−1) lies only 0.09 eV inside the conduction band).", "At a charge of +1, it has 1 Ge at 1.80 Å, where S had 1 Ge at 2.21 Å and 3 Ag at 2.50 to 2.70 Å (of which 3 Ag are now 3.07 to 3.51 Å away), and lies 0.6 Å off the site, and one Ag atom has moved 0.9 Å off its site.", "At a charge of −1 it or the atoms near it can rearrange, but the best such structure that was found misses being stable by 0.18 eV where it comes nearest: it has 3 Ag at 2.30 to 2.48 Å, where S had 1 Ge at 2.21 Å and 3 Ag at 2.50 to 2.70 Å (of which 1 Ag is now 3.62 Å away and 1 Ge is now 3.21 Å away), and lies 1.3 Å off the site, and 2 Ag atoms have moved 1.3 to 1.4 Å towards the defect's site.", "F₂ is taken as no richer than at 1000 K and 1 bar, and all else is at 0 K. With the Fermi level less than 0.37 eV above the valence-band top its energy is below zero, so it would form until it had pushed the Fermi level back."], "on_the_method": {"known_error": "Twenty donors' levels were 0.15 eV from measured ones on average, but the seven deeper than 0.1 eV were 0.4 off and the worst 1.4; formation energies were 0.5 eV off for Schottky and Frenkel pairs, nearly all in halides, and a like calculation of neutral oxygen vacancies was 0.8 eV off."}}, "run_times": {"this_property": ["Our DFT code, r²SCAN single point (60 atoms, 12 k-points): 22 s on 16 vCPUs (AMD EPYC).", "Our DFT code, HSE06 single point (60 atoms, 4 k-points): 5.1 min on 32 vCPUs (AMD EPYC).", "Our DFT code, r²SCAN single point with band energies (60 atoms, 16 k-points, bands at 4 k-points): 32 s on 16 vCPUs (AMD EPYC).", "Our DFT code, r²SCAN DFPT Γ-point phonons, permittivity and Born charges with their ground state (60 atoms, 24 k-points, 90-point k-mesh for the density and further k-points of its own for the field's response): 20 min on 32 vCPUs (AMD EPYC).", "pydefect, finite-size charge corrections, 12 runs: 2 to 3 s each on 4 vCPUs (AMD EPYC), summing to 34 s.", "Its runs, timed or not, include those on the perfect crystal, and any on an element, but not those behind its hull of competing phases."]}}